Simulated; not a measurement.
{"material": "amorphous Ni₆₀Al₂₈Si₁₂", "family": "amorphous metals", "design": {"base": "Ni", "second": "Al", "second_percent": 28, "third": "Si", "third_percent": 12, "fourth": null, "fourth_percent": 0}, "nominal_atomic_percent": {"Al": 28.0, "Ni": 60.0, "Si": 12.0}, "method": "One cell of this glass, which learned potentials quenched from the melt and DFT then relaxed. One cell's values scatter about the glass's. So fast a quench leaves more disorder than a real glass has, and the composition may really crystallise or unmix. VASP then calculated the cells in r²SCAN at one k-point, without spin. A cell counts as relaxed if no force is over 0.15 eV/Å. For the moduli, our DFT code relaxed the atoms of this cell further, to a tolerance of 0.01 eV/Å, in r²SCAN at one k-point, at VASP's volume and with spin treated as in VASP. No atom moved by more than 0.10 Å. Our DFT code then relaxed the atoms again under each of six strains, at ±1%. A cell gives no moduli if an atom then moves by over 0.15 Å. One k-point is coarse for a metal, so a finer mesh could move the moduli either way. The moduli are Voigt's averages, an upper bound. Neighbours are counted within the mean of their solid-angle shells, and their means are over the atoms. The mean bond length averages each kind of bond's median. The formation energy is from the elements' crystals and molecules, whose runs had their own cutoff and k-meshes, with no correction.", "check_against_measurements": {"summary": "Against measurements on amorphous metals, this method's mean error, and its root-mean-square error in a change, were: density 3% high and 9% (31 cases); Young's modulus 9% low and 17% (58 cases, and 2 with no value). Over amorphous materials of all sorts, they were 1% high and 2% for 50 bond lengths, and 1% high and 13% for 53 coordination numbers. No formation energy or thermal conductivity was compared. Magnetisations were compared almost only for alloys rich in Fe, Co and Ni. The spins start parallel, so a dilute alloy can keep a moment here and really be no ferromagnet, as Co₄₅Y₅₅ did, with 0.12 T. Moduli for which DFT relaxed the atoms under strain, as here, weren't compared with measurements. In those that were, a learned potential proposed how the atoms shift, which relaxes them less fully, and so gives stiffer values. So this record's method is probably further below measured moduli, on average, than that comparison shows.", "properties": {"density": {"bar": "missed, with an error in a change of 9%, against a bar of 5.5% and 80% for predicting no change", "least_change_taken_as_resolved": "10%"}, "Young's modulus": {"bar": "unchecked", "least_change_taken_as_resolved": "22%"}}}, "atoms_in_the_cell": {"Al": 28, "Ni": 60, "Si": 12}, "density_g_per_cm3": 6.574, "youngs_modulus_gpa": 136.245, "mean_coordination": 12.02, "mean_bond_length_angstrom": 2.529, "formation_energy_ev_per_atom": -0.443, "bulk_modulus_gpa": 173.774, "shear_modulus_gpa": 49.749, "failures": [], "structure_from_the_learned_potential": {"cubic_cell_side_angstrom": 10.523, "positions_angstrom": {"Al": [[5.865, 4.828, 2.479], [7.271, 1.361, 7.753], [8.699, 3.88, 10.019], [0.622, 9.215, 5.22], [2.82, 7.178, 10.348], [7.475, 6.145, 0.738], [2.908, 0.483, 10.01], [2.638, 2.541, 0.991], [10.262, 5.773, 1.659], [8.171, 7.037, 3.704], [10.459, 2.401, 5.4], [5.644, 7.116, 9.166], [0.826, 0.308, 7.578], [4.712, 4.175, 4.987], [6.791, 9.393, 2.549], [9.264, 0.065, 1.76], [0.744, 2.233, 9.682], [10.415, 8.353, 8.142], [7.012, 0.516, 4.62], [5.366, 2.54, 1.244], [4.219, 1.388, 4.466], [2.498, 10.105, 3.447], [3.406, 1.351, 7.048], [3.228, 7.259, 7.552], [4.001, 8.263, 2.244], [10.217, 2.795, 1.751], [0.501, 8.718, 2.464], [4.563, 7.418, 5.018]], "Ni": [[1.952, 6.692, 1.987], [6.363, 5.835, 4.647], [0.481, 7.851, 0.177], [1.004, 7.126, 6.287], [10.159, 4.282, 3.69], [8.892, 7.92, 1.677], [1.437, 2.652, 7.294], [7.772, 3.495, 1.716], [8.953, 10.257, 8.376], [5.543, 8.173, 7.04], [6.222, 2.68, 3.738], [3.042, 9.344, 6.179], [6.886, 2.202, 10.01], [3.063, 2.886, 9.276], [0.054, 4.324, 8.638], [1.818, 0.919, 5.402], [4.792, 9.624, 4.062], [2.144, 8.985, 8.865], [3.844, 5.808, 3.316], [5.982, 4.473, 10.514], [9.427, 6.281, 9.939], [7.922, 7.873, 8.478], [8.743, 1.927, 3.517], [9.585, 2.038, 7.956], [1.144, 0.811, 1.424], [7.098, 1.099, 1.971], [4.986, 1.33, 8.746], [6.781, 8.524, 4.914], [6.416, 9.784, 8.83], [3.925, 3.681, 7.156], [9.113, 1.501, 10.463], [6.079, 7.24, 2.713], [8.873, 5.566, 5.346], [0.319, 10.246, 9.954], [9.514, 6.216, 7.538], [9.329, 0.23, 5.886], [3.013, 5.656, 5.846], [3.93, 5.265, 9.274], [5.431, 10.455, 6.385], [6.879, 4.291, 6.388], [4.939, 6.562, 0.792], [5.661, 2.265, 6.214], [0.188, 0.506, 3.645], [5.171, 5.787, 7.104], [1.695, 4.222, 2.416], [8.922, 9.402, 3.833], [9.126, 8.051, 5.964], [2.337, 3.415, 5.014], [4.119, 0.521, 1.856], [7.39, 5.395, 8.62], [6.76, 8.438, 0.38], [8.11, 2.402, 5.76], [10.44, 7.025, 3.966], [2.361, 7.784, 4.18], [4.441, 9.06, 10.364], [3.882, 3.223, 2.9], [1.524, 4.832, 0.014], [1.225, 6.511, 8.739], [0.508, 4.72, 6.144], [2.273, 9.249, 1.019]], "Si": [[4.205, 9.658, 8.166], [1.559, 5.58, 4.205], [7.926, 4.073, 4.027], [3.539, 4.879, 1.097], [7.296, 6.663, 6.604], [1.756, 2.105, 3.327], [5.785, 3.622, 8.401], [2.147, 4.745, 7.84], [8.919, 8.936, 10.213], [8.968, 4.026, 7.14], [5.933, 0.205, 0.291], [7.549, 9.459, 6.793]]}}, "structure_relaxed_by_dft": {"cubic_cell_side_angstrom": 10.524, "positions_angstrom": {"Al": [[5.882, 4.824, 2.495], [7.269, 1.367, 7.765], [8.705, 3.924, 10.043], [0.634, 9.212, 5.235], [2.816, 7.177, 10.365], [7.467, 6.167, 0.744], [2.926, 0.487, 10.015], [2.646, 2.553, 0.991], [10.27, 5.764, 1.645], [8.16, 7.02, 3.672], [10.436, 2.406, 5.365], [5.67, 7.112, 9.167], [0.82, 0.302, 7.589], [4.751, 4.155, 4.995], [6.747, 9.412, 2.552], [9.259, 0.031, 1.723], [0.753, 2.23, 9.677], [10.407, 8.349, 8.147], [7.043, 0.477, 4.612], [5.37, 2.559, 1.232], [4.188, 1.369, 4.492], [2.502, 10.114, 3.44], [3.38, 1.335, 7.047], [3.249, 7.246, 7.577], [3.982, 8.248, 2.255], [10.247, 2.836, 1.733], [0.516, 8.708, 2.466], [4.532, 7.445, 5.014]], "Ni": [[1.963, 6.685, 2.015], [6.324, 5.902, 4.663], [0.5, 7.851, 0.2], [1.051, 7.14, 6.328], [10.099, 4.289, 3.674], [8.903, 7.896, 1.672], [1.417, 2.663, 7.268], [7.799, 3.509, 1.731], [8.942, 10.258, 8.407], [5.537, 8.154, 7.034], [6.198, 2.59, 3.688], [3.075, 9.339, 6.157], [6.898, 2.224, 9.999], [3.049, 2.878, 9.25], [0.052, 4.33, 8.637], [1.791, 0.917, 5.406], [4.797, 9.629, 4.061], [2.146, 8.99, 8.849], [3.852, 5.774, 3.342], [6.01, 4.476, 10.516], [9.409, 6.322, 9.938], [7.923, 7.901, 8.455], [8.728, 1.929, 3.488], [9.589, 2.022, 7.955], [1.139, 0.819, 1.445], [7.123, 1.09, 1.875], [5.002, 1.392, 8.707], [6.782, 8.506, 4.913], [6.39, 9.795, 8.801], [3.907, 3.66, 7.154], [9.129, 1.562, 10.479], [6.067, 7.244, 2.7], [8.841, 5.593, 5.346], [0.327, 10.262, 9.949], [9.54, 6.206, 7.527], [9.362, 0.196, 5.903], [3.029, 5.656, 5.849], [3.94, 5.242, 9.299], [5.423, 10.44, 6.38], [6.904, 4.285, 6.38], [4.952, 6.575, 0.781], [5.647, 2.247, 6.216], [0.159, 0.499, 3.649], [5.173, 5.762, 7.131], [1.715, 4.235, 2.458], [8.935, 9.376, 3.82], [9.119, 8.068, 5.982], [2.329, 3.449, 5.01], [4.13, 0.553, 1.872], [7.404, 5.413, 8.619], [6.809, 8.505, 0.361], [8.095, 2.322, 5.769], [10.426, 7.04, 3.987], [2.343, 7.801, 4.183], [4.453, 9.022, 10.36], [3.887, 3.19, 2.914], [1.541, 4.755, 0.025], [1.22, 6.503, 8.768], [0.49, 4.731, 6.129], [2.287, 9.27, 1.007]], "Si": [[4.201, 9.666, 8.169], [1.542, 5.598, 4.221], [7.866, 4.014, 4.135], [3.55, 4.896, 1.139], [7.289, 6.653, 6.632], [1.755, 2.094, 3.338], [5.793, 3.666, 8.378], [2.146, 4.75, 7.845], [8.978, 8.889, 10.202], [8.975, 4.0, 7.109], [5.847, 0.247, 0.235], [7.548, 9.495, 6.789]]}}, "run_times": ["tight r²SCAN relaxation in our DFT code, 6 runs (100 atoms): 15 to 44 s each on 16 vCPUs (AMD EPYC, Intel Xeon).", "r²SCAN relaxations in our DFT code at a strain of each sign, 26 runs (100 atoms): 34 to 152 s each on 16 vCPUs (AMD EPYC, Intel Xeon)."]}